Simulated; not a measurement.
{"formula": "CaZrRuO6", "space_group": "P-31c", "property": "phonon spectrum", "method": {"name": "harmonic phonons by finite displacements in r²SCAN", "program": "The DFT code for the forces and phonopy 4.13 for the interpolation, with our own scripts for the force constants and sums", "known_error": "In our tests on crystals that r²SCAN makes magnetic metals, the highest optical frequency at Γ, without any longitudinal shift, was typically 4% from the measured one and at worst 19% (12 crystals), but it gave a stable ferromagnet (hcp Co) a large imaginary mode in two programs."}, "notes": ["The force constants are from frozen waves at 4 distinct wavevectors, on a superlattice that is at least 10 Å across. The softest waves were calculated again with more k-points.", "The electrons are smeared by 0.15 eV, which weakens any anomaly that comes from the Fermi surface.", "The sums over the modes are given whether or not the crystal survives to each temperature, and leave out anharmonicity, thermal expansion, the electrons' part and the spins' part.", "The k-points can move a metal's low modes far: in our tests a denser mesh raised one by half in one metal, and made a large imaginary one real in another.", "The spectrum is that of this magnetic state, and weak moments that the real metal lacks could hide an instability.", "An instability that the Fermi surface causes between the calculated wavevectors could be missed, as could a weak one to a uniform strain.", "The Debye temperature is that of a Debye spectrum with the same mean frequency, and can lie far from the usual one, which rests on the sound waves.", "The dispersion's lines are in the reciprocal axes of the conventional cell, and run from Γ up to the wave that doubles the primitive cell. A point with * is interpolated, which is least sure for the lowest branches, and can make a real mode imaginary.", "The remaining notes are on the crystal's structure and ground state.", "Without a U, r²SCAN can turn an insulating oxide or halide with moments into a metal.", "r²SCAN can give a metal moments that are too large, or that the real one lacks, and can choose the wrong order."], "caution": "Some of these results are doubtful; see the notes after them.", "values": {"has_imaginary_modes": false, "highest_frequency_cm-1": 691, "optical_frequencies_at_gamma_cm-1": [45, 67, 79, 79, 102, 160, 160, 168, 181, 181, 201, 201, 201, 201, 203, 242, 242, 247, 247, 267, 275, 301, 322, 322, 324, 324, 327, 406, 406, 413, 413, 428, 428, 433, 442, 449, 449, 498, 498, 511, 511, 547, 582, 591, 591, 595, 595, 629, 655, 666, 691], "frequencies_at_zone_boundary_cm-1": {"M": [21, 59, 59, 70, 79, 104, 124, 131, 149, 158, 162, 163, 166, 172, 190, 202, 203, 208, 222, 244, 248, 260, 266, 274, 277, 286, 291, 295, 346, 359, 389, 399, 399, 410, 417, 423, 427, 449, 483, 486, 516, 518, 525, 530, 558, 566, 582, 591, 600, 601, 631, 636, 662, 673], "L": [48, 48, 72, 72, 81, 81, 130, 130, 154, 154, 168, 168, 171, 171, 184, 184, 202, 202, 239, 239, 255, 255, 272, 272, 285, 285, 287, 287, 353, 353, 394, 394, 405, 405, 420, 420, 443, 443, 484, 484, 513, 513, 537, 537, 546, 546, 596, 596, 597, 597, 637, 637, 666, 666], "A": [52, 52, 52, 52, 58, 58, 72, 72, 179, 179, 179, 179, 186, 186, 194, 194, 194, 194, 246, 246, 246, 246, 269, 269, 317, 317, 323, 323, 323, 323, 409, 409, 409, 409, 438, 438, 442, 442, 442, 442, 504, 504, 504, 504, 565, 565, 593, 593, 593, 593, 636, 636, 684, 684]}, "dispersion_cm-1": {"(ζ, 0, 0)": {"ζ = 0": [0, 0, 0, 45, 67, 79, 79, 102, 160, 160, 168, 181, 181, 201, 201, 201, 201, 203, 242, 242, 247, 247, 267, 275, 301, 322, 322, 324, 324, 327, 406, 406, 413, 413, 428, 428, 433, 442, 449, 449, 498, 498, 511, 511, 547, 582, 591, 591, 595, 595, 629, 655, 666, 691], "ζ = 1/4*": [31, 50, 60, 67, 72, 82, 101, 115, 161, 162, 168, 172, 178, 183, 185, 191, 200, 204, 241, 244, 250, 256, 271, 279, 287, 299, 302, 304, 339, 345, 392, 398, 406, 406, 418, 426, 434, 449, 470, 473, 506, 514, 518, 521, 540, 583, 590, 593, 597, 597, 632, 646, 656, 684], "ζ = 1/2": [21, 59, 59, 70, 79, 104, 124, 131, 149, 158, 162, 163, 166, 172, 190, 202, 203, 208, 222, 244, 248, 260, 266, 274, 277, 286, 291, 295, 346, 359, 389, 399, 399, 410, 417, 423, 427, 449, 483, 486, 516, 518, 525, 530, 558, 566, 582, 591, 600, 601, 631, 636, 662, 673]}, "(ζ, ζ, 0)": {"ζ = 0": [0, 0, 0, 45, 67, 79, 79, 102, 160, 160, 168, 181, 181, 201, 201, 201, 201, 203, 242, 242, 247, 247, 267, 275, 301, 322, 322, 324, 324, 327, 406, 406, 413, 413, 428, 428, 433, 442, 449, 449, 498, 498, 511, 511, 547, 582, 591, 591, 595, 595, 629, 655, 666, 691], "ζ = 1/3*": [58, 58, 62, 70, 93, 93, 135, 135, 154, 154, 165, 165, 179, 181, 185, 185, 191, 203, 240, 240, 257, 257, 262, 262, 278, 279, 292, 292, 350, 365, 374, 391, 400, 400, 425, 425, 440, 451, 483, 483, 515, 515, 537, 548, 549, 549, 585, 585, 600, 600, 635, 654, 660, 660], "ζ = 1/2": [21, 59, 59, 70, 79, 104, 124, 131, 149, 158, 162, 163, 166, 172, 190, 202, 203, 208, 222, 244, 248, 260, 266, 274, 277, 286, 291, 295, 346, 359, 389, 399, 399, 410, 417, 423, 427, 449, 483, 486, 516, 518, 525, 530, 558, 566, 582, 591, 600, 601, 631, 636, 662, 673]}, "(0, 0, ζ)": {"ζ = 0": [0, 0, 0, 45, 67, 79, 79, 102, 160, 160, 168, 181, 181, 201, 201, 201, 201, 203, 242, 242, 247, 247, 267, 275, 301, 322, 322, 324, 324, 327, 406, 406, 413, 413, 428, 428, 433, 442, 449, 449, 498, 498, 511, 511, 547, 582, 591, 591, 595, 595, 629, 655, 666, 691], "ζ = 1/4*": [28, 28, 39, 50, 65, 71, 71, 94, 166, 166, 173, 183, 183, 196, 196, 198, 199, 199, 244, 244, 247, 247, 266, 273, 307, 323, 323, 324, 324, 324, 407, 407, 412, 412, 433, 433, 435, 441, 447, 447, 500, 500, 509, 509, 552, 577, 592, 592, 594, 594, 630, 646, 675, 689], "ζ = 1/2": [52, 52, 52, 52, 58, 58, 72, 72, 179, 179, 179, 179, 186, 186, 194, 194, 194, 194, 246, 246, 246, 246, 269, 269, 317, 317, 323, 323, 323, 323, 409, 409, 409, 409, 438, 438, 442, 442, 442, 442, 504, 504, 504, 504, 565, 565, 593, 593, 593, 593, 636, 636, 684, 684]}}, "density_of_states": {"bin_width_cm-1": 40, "percent_of_modes": [1, 9, 3, 5, 14, 3, 10, 7, 3, 4, 8, 4, 6, 5, 9, 3, 4, 1]}, "mean_frequency_cm-1": 338, "mean_frequency_by_element_cm-1": {"Ca": 191, "Zr": 158, "Ru": 253, "O": 407}, "debye_temperature_of_the_mean_frequency_K": 649, "widest_gap_cm-1": 13, "branch_groups": [{"branches": 18, "range_cm-1": [0, 208], "kinetic_energy_percent": {"O": 31, "Ca": 27, "Zr": 26, "Ru": 16}}, {"branches": 22, "range_cm-1": [219, 486], "kinetic_energy_percent": {"O": 80, "Ru": 10}}, {"branches": 14, "range_cm-1": [499, 691], "kinetic_energy_percent": {"O": 91}}], "zero_point_energy_meV_per_atom": 62.9, "vibrational_free_energy_meV_per_atom": {"50 K": 63, "100 K": 61, "200 K": 50, "298 K": 33, "600 K": -59, "1000 K": -235}, "vibrational_entropy_J_per_K_mol_atoms": {"50 K": 1.9, "100 K": 5.7, "200 K": 13.9, "298 K": 20.9, "600 K": 36.1, "1000 K": 48.3}, "isochoric_heat_capacity_J_per_K_mol_atoms": {"50 K": 3.3, "100 K": 8.2, "200 K": 15.6, "298 K": 19.5, "600 K": 23.3, "1000 K": 24.3}, "isochoric_specific_heat_at_298_K_J_per_g_K": 0.534, "mean_on_site_force_constant_N_per_m": {"Ca": 95, "Zr": 225, "Ru": 581, "O": 182}, "rms_displacement_along_one_axis_at_298_K_Å": {"Ca": 0.093, "Zr": 0.117, "Ru": 0.084, "O": 0.099}, "rms_displacement_along_one_axis_at_0_K_Å": {"Ca": 0.05, "Zr": 0.045, "Ru": 0.035, "O": 0.059}, "rms_displacement_by_axis_at_298_K_Å": {"Ca": {"c": 0.082, "perpendicular to c": 0.097}, "Zr": {"c": 0.162, "perpendicular to c": 0.085}, "Ru": {"c": 0.104, "perpendicular to c": 0.072}, "O": {"c": 0.104, "perpendicular to c": 0.096}}}, "structure": {"cell": {"a": 5.305, "c": 9.761}, "sites": [["Ca", "2b", 0, 0, 0], ["Zr", "2c", "1/3", "2/3", 0.25], ["Ru", "2d", "2/3", "1/3", 0.25], ["O", "12i", 0.0246, 0.3764, 0.6404]], "relaxed_in": "r²SCAN", "starting_structure": "a calculated one from the Alexandria database"}, "ground_state": {"method": "r²SCAN", "program": "dft", "energy_above_hull_meV_per_atom": 120, "magnetic_order": "ferromagnetic"}, "notes_on_the_results": {"notes": ["The zone's boundary is listed only where a wave doubles the cell. The softest mode there has 78% of its kinetic energy on Zr and 12% on O, and moves the atoms mostly along c. Zr moves furthest.", "It's calculated as a metal, without LO–TO splitting, so if the real crystal has a gap, the top of each band of modes may be too low.", "The forces are those of its calculated ferromagnetic order at 0 K.", "The remaining notes are on the crystal's structure and ground state.", "The Ru ions lie on a symmetry axis and, by a rough count from the net moment, may have their d level partly filled. Uniform strains that split it led to no clearly lower state, but no run started from a Jahn–Teller distortion that alternates from ion to ion. So r²SCAN could have missed a gap that needs such a distortion, or an order of the orbitals or charges.", "The ground state leaves out spin–orbit coupling, which is strong on Ru, and can change or remove the moments, and with them the order and any gap."]}, "run_times": {"this_property": ["r²SCAN single point, 65 runs (spin-polarised): from 20 s (18 atoms, 192 k-points) to 8.6 min (36 atoms, 216 k-points) on 16 vCPUs, summing to 2.1 h.", "phonopy, phonon spectrum and thermal properties from given force constants (18 atoms): 2 s on 4 vCPUs (Intel Xeon).", "phonopy, phonon density of states from given force constants (18 atoms): 2 s on 4 vCPUs (Intel Xeon).", "phonopy, phonon dispersion from given force constants (18 atoms): 1 s on 4 vCPUs (Intel Xeon).", "Together these used 34 vCPU-hours."]}}